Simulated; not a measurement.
{"formula": "Mg5Ag2In", "space_group": "I4/mcm", "property": "relaxed structure and formation energy", "method": {"name": "r²SCAN", "program": "dft", "known_error": "On alloys and other crystals with few anions or none in our tests, it missed measured formation enthalpies by 0.05 eV per atom and volumes by 1.5% on average. Its competing phases and elements may have used any of our builds. Put on one zero, their energies agreed within 0.13 meV per atom in nine of ten, but about one magnetic run in fifty ended in another state."}, "notes": ["A learned potential took the relaxation's first steps, and DFT finished it. No distortion of lower symmetry was looked for, except any that an order of spins or orbitals brings, so the crystal may be unstable against one.", "The hull is built from a list of measured and predicted phases of these elements, in the same method. Most of those were relaxed by a learned potential and then loosely by DFT, which in a few left the potential's cell as it was.", "In our tests the cohesive energies of 22 transition metals missed by 0.4 eV per atom on average, and a compound carries its elements' errors in proportion.", "The states at the Fermi level are averaged over about 0.1 eV.", "A label such as Mg1 counts that element's sites, in the structure's order.", "The formation energy is relative to hcp Mg, fcc Ag and tetragonal In.", "Our list of phases has no other structure of this formula, so none was compared."], "structure": {"cell": {"a": 7.337, "c": 12.493}, "sites": [["Mg", "4c", 0, 0, 0], ["Mg", "16l", 0.1586, 0.6586, 0.1468], ["Ag", "8h", 0.3639, 0.8639, 0], ["In", "4a", 0, 0, 0.25]], "relaxed_in": "r²SCAN", "before_relaxation": {"source": "a calculated one from the Alexandria database", "space_group": "I4/mcm", "cell": {"a": 7.456, "c": 12.306}, "sites": [["Mg", "4c", 0, 0, 0], ["Mg", "16l", 0.1538, 0.6538, 0.1497], ["Ag", "8h", 0.3607, 0.8607, 0], ["In", "4a", 0, 0, 0.25]]}}, "values": {"formation_energy_eV_per_atom": -0.116, "energy_above_hull_meV_per_atom": 49, "cohesive_energy_eV_per_atom": 2.2, "band_gap_eV": 0.0, "states_at_fermi_level_per_eV_per_atom": 0.26, "unenhanced_sommerfeld_coefficient_mJ_per_K2_per_mol_of_atoms": 0.62, "density_g_per_cm3": 4.47, "volume_Å3_per_atom": 21.01, "magnetic_order": "none", "dimensions_of_bonding": 3, "is_polar": false, "nearest_neighbours_Å": {"Mg–Ag": 2.81, "Mg–In": 3.05}, "neighbours": {"Mg1": "4 Ag at 2.85 Å, 2 In at 3.12 Å and 8 Mg at 3.32 Å", "Mg2": "3 Ag (1 at 2.81 and 2 at 2.84 Å), 2 In at 3.05 Å and 6 Mg at 3.20 to 3.47 Å", "Ag": "8 Mg (2 at 2.81, 4 at 2.84 and 2 at 2.85 Å) and 1 Ag at 2.82 Å", "In": "10 Mg (8 at 3.05 and 2 at 3.12 Å)"}, "lowest_mixture_of_other_formulas": [{"formula": "Mg6AgIn2", "space_group": "P-62m", "share_of_atoms": 0.562, "formation_energy_eV_per_atom": -0.145, "structure_is_from": "Alexandria"}, {"formula": "MgAg", "space_group": "Pm-3m", "share_of_atoms": 0.25, "formation_energy_eV_per_atom": -0.211, "structure_is_from": "the Materials Project"}, {"formula": "Mg2Ag", "space_group": "Fd-3m", "share_of_atoms": 0.188, "formation_energy_eV_per_atom": -0.16, "structure_is_from": "Alexandria"}], "energy_above_that_mixture_meV_per_atom": 49}, "notes_on_the_results": {"notes": ["No moments survive from a start with parallel spins.", "Its electrons could fill whole bands, but these overlap the next by at least 1.15 eV."]}, "run_times": {"relaxation_and_ground_state": ["The learned potential PET-MAD, first guess at the structure, which DFT may not use (16 atoms): 12 s on 4 vCPUs (AMD EPYC).", "r²SCAN single point, 4 runs (16 atoms): from 18 s (5×5×5 k-mesh, light settings) to 41 s (256 k-points) on 4 vCPUs (Intel Xeon), summing to 2.2 min.", "r²SCAN relaxation (16 atoms, 5×5×5 k-mesh, 5 steps): 19 s on 16 vCPUs (Intel Xeon).", "r²SCAN single point with band energies (16 atoms, 128 k-points, bands at 94 k-points): 16 s on 16 vCPUs (AMD EPYC).", "Together these used 19 vCPU-minutes."]}}